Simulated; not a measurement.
{"formula": "InTiMoO6", "space_group": "P4_2nm", "property": "Bader charges", "method": {"name": "r²SCAN+U (U = 1.4 eV on Ti and 2.7 eV on Mo), with Bader's analysis of the density", "program": "our DFT code", "known_error": "In our tests on over 100 crystals, our DFT code's and VASP's mean charges of an element differed by 0.01 e in the median, and by about 0.3 e at most, in perchlorates, where our DFT code's match a calculation with all the electrons."}, "notes": ["A Bader charge is not an oxidation state: in a salt it's usually smaller, and in an alloy it also counts how the atoms share the space.", "Our own script averages the atoms' charges, and gives any maximum of the density on a bond between two like atoms of a non-metal or metalloid to those atoms.", "The remaining notes are on the crystal's structure and ground state.", "The gap in r²SCAN+U may be too narrow, but a U on Mo or W can also open a gap in a crystal that is really a metal.", "r²SCAN+U can choose the wrong magnetic order, or give one to a crystal that really has none.", "A U can give moments to a compound with one d electron that really has none, as it does the metal SrVO₃, and VO₂, whose ions really pair."], "values": {"mean_charges_e": {"In": 2.03, "Ti": 2.43, "Mo": 2.7, "O": -1.19}, "mean_basin_volumes_Å3": {"In": 11.3, "Ti": 6.9, "Mo": 9.4, "O": 12.6}}, "structure": {"cell": {"a": 4.676, "c": 9.444}, "sites": [["In", "2a", 0, 0, 0], ["Ti", "2a", 0, 0, 0.339], ["Mo", "2a", 0, 0, 0.6665], ["O", "4c", 0.1833, 0.1833, 0.498], ["O", "4c", 0.2079, 0.2079, 0.8224], ["O", "4c", 0.2119, 0.2119, 0.1785]], "relaxed_in": "r²SCAN+U (U = 1.4 eV on Ti and 2.7 eV on Mo)", "starting_structure": "a calculated one from the Alexandria database"}, "ground_state": {"method": "r²SCAN+U", "program": "our DFT code", "energy_above_hull_meV_per_atom": 30, "magnetic_order": "antiferromagnetic"}, "run_times": {"this_property": ["Our DFT code, r²SCAN+U single point with Bader charges (36 atoms, 100 k-points, spin-polarised): 67 s on 16 vCPUs (AMD EPYC)."]}}